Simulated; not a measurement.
{"film": "amorphous In–Zn oxide (In:Zn = 1:5)", "defect": "one added H", "method": "Plane-wave PAW DFT in VASP 6.6.1, with the potentials In_d, Ga_d_GW, Zn, O and H, at 450 eV, in a periodic amorphous cell of about 72 metal atoms, made self-consistent at the one k-point (¼, ¼, ¼). Each run begins with a rough one in PBEsol, which in a charged cell gives a BRMIX warning, as it starts from neutral atoms. Every run is a single point at a structure that r²SCAN relaxed in our DFT code, in a cell that a learned potential had quenched. A defect's structure is a minimum from a search about one site. It needn't be the lowest there, nor its charge the stable one. The cell has one defect for about 100 O, and a uniform background cancels any charge. Its O are matched to the perfect film's by the least movement, which also names any vacant site, and a distance from the defect is from the nearest of that site and its H. r²SCAN and LAK are meta-GGAs, and HSE06 is a screened hybrid. A shift is a core electron's binding energy, as XPS sees it, less its element's mean in the perfect cell. An initial-state shift has no hole, and is that of the depth of r²SCAN's 1s level, for the metals too. A shift with the hole comes from the cost in total energy of taking an electron from one atom's O 1s, In 3d, Ga 2p or Zn 2p shell and out of the cell, while the valence electrons relax, without spin, and the atoms and the other core electrons are held. That cost less the 1s level's depth is set against its mean over eight O, or two atoms of that metal, drawn at random from the perfect cell, and the difference is added to the initial-state shift. A defect's cell is aligned with the perfect one on the levels of the half of the atoms that lie furthest from the defect. The atoms described are any hydroxyl's O, the nearest metal to any H on metal and, where electrons are trapped, the nearby metal or pair of metals whose spheres gain most s electrons in r²SCAN. Beside an H, those must also match the metals that hold the electrons in our DFT code. If that leaves no O or no metal, the most changed one is added, which is that within 4 Å whose 1s level the defect moves most, up or down. In, Ga and Zn count as bonded to O within 2.65, 2.35 and 2.5 Å, and to H within 2.45, 2.2 and 2.25, and H to O within 1.3.", "film's_making": "The film is modelled by 6 cubic, periodic and stoichiometric cells of 150 atoms, with no surface and no hydrogen of their own. A learned potential cooled each from a melt, at 30 K/ps from 1,900 to 700 K, at no pressure. Most compositions were cooled more slowly, but those like this one then tend to crystallise. 2 more of this film's cells were dropped for beginning to crystallise. r²SCAN relaxed the cells to zero pressure, though a cube keeps a shear stress of about 1 GPa, and aged them: it put a vacancy (neutral, and +2) or a proton at each O, or a hydride beside each metal atom, relaxed, undid that and relaxed again, and kept any form that was over 0.04 eV lower with no O–O or metal–metal bond. A wider search can still find lower ones. A sputtered or ALD film isn't made so, and its structure may differ.", "known_errors": "An initial-state shift can have the wrong sign beside a defect: in our first 450 or so defects, r²SCAN's hole added 0.4 to 1.0 eV at a hydroxyl, and took 0.3 to 1.0 eV from a metal with trapped electrons, 0.2 ± 0.1 from a hydride's metal and 0.1 ± 0.2 from an O beside a vacancy. Beside a charged defect that was alone, with no free carriers, the shifts would be roughly 0.2 eV higher for each positive charge and lower for each negative one, which can be 100% of them, and that isn't added. The few drawn atoms leave the zero of the shifts with a hole unsure by about 0.04 eV, or 8% of a shift of 0.5 eV. In five defects' cells, a cutoff of 600 eV or four k-points moved r²SCAN's shifts by at most 0.01 eV, or 2% of their mean size. Between gases, such shifts were within about 5% of those of PySCF with all electrons, though each metal had only two or three gases. No larger cell was tried, and no second code has repeated a film.", "lab_check": "Against hydroxyls' measured O 1s shifts in eight crystalline hydroxides and oxyhydroxides, r²SCAN's were 14% (0.16 eV) off on average, mostly too small, which passes our bar of 25%. LAK's and HSE06's were 12% off. In amorphous InGaZnO₄, ZnGa₂O₄ and ZnAl₂O₄, seven separations of O 1s from a metal's line, less the same in that metal's own oxide, were 92% (0.23 eV) off in r²SCAN, which misses that bar, though the sources themselves scatter by 0.1 to 0.3 eV. The shifts of metal–metal bonds in GaSe and InSe had the right sign and were 33% too small, but are too few for a test. No shift at a vacancy or a hydride was checked.", "series": "XPS shifts: added H atoms in amorphous In–Zn oxide (In:Zn = 1:5)", "cell": {"name": "cell 1, site 141", "atoms_with_no_defect": "In12 Zn60 O78", "side_Å": 12.31, "film's_density_g/cm³": 5.92}, "charge": "−1", "hydrogen_is": "a hydroxyl", "atoms_within_4_Å_of_the_defect_or_described_below,_by_their_numbers_in_this_cell,_xyz_in_Å": "H 150: 0.00 0.00 0.00; O 133: -0.95 -0.19 -0.23; O 123: 1.47 0.43 0.58; Zn 38: -1.41 -1.69 0.93; Zn 63: 0.72 0.71 2.30; In 2: -1.78 1.89 -0.20; Zn 54: 2.58 -0.58 -0.62; O 140: -0.88 1.86 1.80; In 7: 1.79 2.27 -0.35; O 141: -0.16 2.95 -1.05; O 112: 2.25 1.01 -1.95; O 89: -0.03 -3.04 1.42; O 145: -2.03 -1.01 2.71; Zn 60: 0.89 -3.47 -0.27; Zn 26: -2.59 0.94 2.32; O 137: -2.27 -1.49 -2.38; Zn 24: -0.51 -2.04 -2.96; O 116: 2.50 -2.50 -0.94; O 94: 0.93 -0.80 3.45; O 115: -3.33 1.47 -1.63; Zn 52: -4.17 0.76 0.41", "about_this_form": ["In r²SCAN this form's highest filled level lies over the conduction edge or within 0.3 eV of it, so in a larger cell the band may take its electrons.", "Its H is bonded as at charge +1, and metals nearby trap the two further electrons. Except in Ga-rich films with no In, such forms nearly always lie over their site's form at +1 in HSE06, even with the Fermi level at the conduction edge."], "atoms": [{"line": "O 1s of atom 133", "is": "a hydroxyl's O", "neighbours_(and_how_many_O_each_metal_has)": "Zn at 1.95 Å (4 O), In at 2.23 Å (5 O); H at 0.996 Å", "from_the_defect_Å": 1.0, "in_the_perfect_film": "Zn at 1.94 Å (4 O), Zn at 1.98 Å (4 O), Zn at 2.09 Å (4 O), In at 2.17 Å (5 O)", "moved_from_there_Å": 1.86, "initial-state_shift_in_r²SCAN_eV": -0.4, "of_which_the_change_from_the_perfect_film_eV": -0.35, "shift_with_the_hole_eV": {"r²SCAN": 0.1, "LAK": 0.23, "HSE06": 0.09}}, {"line": "Zn 2p of atom 52", "is": "a metal with a share of the trapped electrons", "neighbours": "O at 1.91, 1.97 and 2.32 Å; nearest metal Zn at 2.48 Å", "from_the_defect_Å": 4.25, "in_the_perfect_film": "O at 1.87, 1.94, 1.94 and 2.08 Å; nearest metal Zn at 2.68 Å", "moved_from_there_Å": 0.53, "s_electrons_gained_in_r²SCAN": 0.09, "initial-state_shift_in_r²SCAN_eV": 0.6, "of_which_the_change_from_the_perfect_film_eV": 0.73, "shift_with_the_hole_eV": {"r²SCAN": -0.17, "LAK": -0.22, "HSE06": -0.27}}, {"line": "Zn 2p of atom 26", "is": "a metal with a share of the trapped electrons", "neighbours": "O at 1.96, 2.01 and 2.06 Å; nearest metal Zn at 2.48 Å", "from_the_defect_Å": 3.6, "in_the_perfect_film": "O at 1.92, 1.98, 1.98 and 2.01 Å; nearest metal Zn at 2.96 Å", "moved_from_there_Å": 0.48, "s_electrons_gained_in_r²SCAN": 0.05, "initial-state_shift_in_r²SCAN_eV": 0.39, "of_which_the_change_from_the_perfect_film_eV": 0.25, "shift_with_the_hole_eV": {"r²SCAN": -0.25, "LAK": -0.3, "HSE06": -0.33}}], "other_atoms_within_4_Å": {"columns": "the atom (and its neighbours), its distance from the defect in Å, its initial-state shift in r²SCAN, and the change in that from the perfect film, in eV", "rows": ["O 123 (InZn2) 1.63 -0.60 -0.03", "Zn 38 (4 O) 2.39 -0.14 -0.39", "Zn 63 (4 O) 2.52 -0.44 -0.13", "In 2 (5 O) 2.60 -0.04 -0.18", "Zn 54 (4 O) 2.71 -0.19 -0.01", "O 140 (InZn3) 2.74 -0.28 -0.05", "In 7 (5 O) 2.91 -0.12 0.01", "O 141 (In3) 3.13 0.23 -0.09", "O 112 (In2Zn2) 3.14 -0.44 -0.03", "O 89 (InZn3) 3.35 0.22 -0.03", "O 145 (Zn4) 3.53 0.21 0.07", "Zn 60 (4 O) 3.59 0.17 0.02", "O 137 (InZn3, was InZn2) 3.61 -0.63 0.12", "Zn 24 (4 O) 3.63 -0.30 0.08", "O 116 (In2Zn2) 3.66 0.31 -0.01", "O 94 (InZn2) 3.67 -0.31 -0.03", "O 115 (In2Zn2) 3.99 -0.24 -0.14"]}, "initial-state_shifts_in_r²SCAN_of_the_cell's_77_O_other_than_a_hydroxyl's": {"mean_change_from_the_perfect_film_of_the_10_within_4_Å_eV": -0.02, "greatest_eV": {"here": 1.0, "at_the_same_sites_in_the_perfect_film": 1.0}, "number_over_+0.8_eV": {"here": 1, "at_the_same_sites_in_the_perfect_film": 1}}, "rough_addition_to_the_shifts_beside_the_defect_if_it_were_alone,_with_no_background_or_free_carriers,_as_a_point_charge_in_the_film's_calculated_static_permittivity_eV": -0.23, "mean_seconds_for_one_hole_on_16_vCPUs,_with_the_last_two_starting_from_r²SCAN's_orbitals": {"the start in PBEsol": 149, "r²SCAN": 263, "LAK": 430, "HSE06": 1729}, "run_times": ["r²SCAN ground state, with core levels and field gradients, in VASP, 2 runs (150 to 151 atoms): 372 to 479 s each on 16 vCPUs (AMD EPYC, Intel Xeon).", "single points with a core hole in r²SCAN, then LAK, then HSE06, in VASP, 3 runs (151 atoms): 2,409 to 2,794 s each on 16 vCPUs (AMD EPYC, Intel Xeon).", "LAK ground state, with core levels and field gradients, in VASP (151 atoms): 727 s on 16 vCPUs (AMD EPYC).", "HSE06 ground state, with core levels and field gradients, in VASP (151 atoms): 2,362 s on 16 vCPUs (Intel Xeon)."]}